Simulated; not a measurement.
{"formula": "MgGeP2", "space_group": "I-42d", "property": "point defect", "of": {"defect": "Sb on Ge's site"}, "method": {"name": "r²SCAN supercell at one k-point, searched from several starting structures in PBEsol, corrected for its size, and set against HSE06's band edges", "program": "VASP 6.6.1, with our DFT code for the band edges and the permittivity, and pydefect 0.10.1 for the correction", "known_error": "Twenty donors' levels were 0.15 eV from measured ones on average, but the seven deeper than 0.1 eV were 0.4 off and the worst 1.4; formation energies were 0.5 eV off for Schottky and Frenkel pairs, nearly all in halides, and a like calculation of neutral oxygen vacancies was 0.8 eV off."}, "notes": ["Charges from +1 to −1 were calculated, in a supercell of 48 atoms whose images lie 10.5 Å apart. There, at one mean-value k-point, away from Γ, VASP relaxed ten defect structures with PBEsol, and then, with r²SCAN, the best at each charge that the defect held. A relaxation stops, often at its first step in the second functional, once it is predicted to gain under 4 meV more in the first or 8 meV in the second, and that gain is counted. One that runs out of steps may have up to 50 meV left. The size correction (after Kumagai and Oba) uses a static permittivity of 10.4 to 11.0 by axis.", "The remaining notes are on the crystal's structure and ground state.", "The gap in r²SCAN is typically 20 to 30% too narrow, by our tests."], "caution": "Some of these results are doubtful; see the notes after them.", "values": {"host_band_gap_eV": 2.11, "stable_charges": [1, 0, -1], "transition_levels": [{"charges": "+1/0", "above_valence_band_eV": 1.64, "below_conduction_band_eV": 0.47}, {"charges": "0/-1", "above_valence_band_eV": 1.84, "below_conduction_band_eV": 0.27}], "formation_energy_with_fermi_level_at_valence_band_top_eV": {"+1": 0.07, "0": 1.71, "-1": 3.55}, "formation_energy_with_fermi_level_in_mid_gap_eV": 1.12, "growth_for_these_energies": {"favours_the_defect": "most", "chemical_potentials_from_elements_at_0_K_eV": {"Sb": 0.0, "Ge": 0.0}, "in_equilibrium_with": ["elemental Ge", "elemental Sb"]}, "unpaired_electrons": {"+1": 0, "0": 1, "-1": 0}, "capture_of_a_carrier": {"charge_before": 0, "captures": "hole", "zero_phonon_line_eV": 1.64, "relaxation_energy_eV": 0.39, "mean_phonon_energy_meV": 27, "huang_rhys_factor": 14.6, "classical_barrier_to_nonradiative_capture_eV": 1.0, "emission_peak_if_radiative_eV": 1.25, "emission_width_at_300_K_eV": 0.35}}, "structure": {"cell": {"a": 5.765, "c": 10.616}, "sites": [["Mg", "4a", 0, 0, 0], ["Ge", "4b", 0, 0, 0.5], ["P", "8d", 0.2804, 0.25, 0.125]], "relaxed_in": "r²SCAN", "starting_structure": "a calculated one from the Materials Project"}, "ground_state": {"method": "r²SCAN", "program": "our DFT code", "energy_above_hull_meV_per_atom": 4, "magnetic_order": "none"}, "notes_on_the_results": {"notes": ["Aligned by the mean electrostatic potential, HSE06's valence-band top lies 0.28 eV below r²SCAN's, and its conduction-band bottom 0.09 eV above r²SCAN's, whose gap is 1.74 eV with the supercell's settings. Unless it is said below, a deep level stays put while those edges move, so its depth changes by that edge's shift.", "At a charge of +1, it has 4 P at 2.49 Å, where Ge had 4 P at 2.33 Å. At a charge of 0, with one unpaired electron and 68% of the atoms' spin on two P and one Sb, it has 4 P at 2.53 to 2.60 Å, where Ge had 4 P at 2.33 Å. At a charge of −1, it has 4 P at 2.55 to 2.63 Å, where Ge had 4 P at 2.33 Å, and lies 0.5 Å off the site, and one P atom has moved 0.7 Å away from the defect's site.", "These energies put the crystal 4 meV per atom above its competing phases of other formulas, which is within the functional's error, so it is taken as level with them, which narrows the chemical potentials' range or fixes them.", "At a charge of 0 the defect can capture a hole from the valence-band top, which frees 1.64 eV. The atoms then move, by 3.9 amu^½ Å in mass-weighted distance, and give 0.39 eV to phonons, so the emission peaks at 1.25 eV. Of that relaxation, 0.03 eV is the correction for the cell's size, mostly for the ions' polarisation beyond it. The motion and its forces are only those within the cell. By the forces that set off that motion, the phonons' mean energy is 27 meV, and so the Huang–Rhys factor is 15. That makes the band 0.24 eV wide at half its height in the cold, and 0.35 eV at 300 K. The two states' parabolas cross 1.00 eV up, which is the classical barrier to capture without light. Any error in HSE06's gap passes into these energies. Stiff modes rule the phonons' mean energy, so the Huang–Rhys factor is a lower bound. In our tests in GaN, this method's emission peaks were 0.15 to 0.9 eV too low.", "These further numbers aren't settled. At a charge of 0 the search for a trapped electron found one that is bound by 0.60 eV, but only 24% of it lies on its leading atom. The distortion that traps the electron costs 0.35 eV, so that its light would peak at 1.16 eV.", "The charge 0 is stable by only 0.10 eV, which is within this method's error, so it may not be stable at all. Only the nearest neighbours are listed, so longer bonds may be left out."]}, "run_times": {"this_property": ["Our DFT code, r²SCAN single point (8 atoms, 75 k-points): 6 s on 4 vCPUs (AMD EPYC).", "Our DFT code, HSE06 single point with band energies (8 atoms, 75 k-points, bands at 2 k-points): 31 s on 16 vCPUs (AMD EPYC).", "Our DFT code, r²SCAN single point with band energies (8 atoms, 5×5×5 k-mesh, bands at 4 k-points): 6 s on 4 vCPUs (AMD EPYC).", "Our DFT code, r²SCAN DFPT Γ-point phonons, permittivity and Born charges with their ground state (8 atoms, 5×5×5 k-mesh, further k-points of its own for the field's response): 55 s on 4 vCPUs (AMD EPYC 9R45).", "pydefect, finite-size charge corrections, 17 runs: 2 to 5 s each on 4 vCPUs, summing to 39 s.", "Its runs, timed or not, include those on the perfect crystal, and any on an element, but not those behind its hull of competing phases."]}}